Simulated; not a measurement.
{"material": "amorphous Al₅₈B₄₂ oxynitride with 30% N", "family": "silicate glasses and oxynitrides", "design": {"base": "Al", "second": "B", "second_percent": 42, "third": null, "third_percent": 0, "fourth": null, "fourth_percent": 0, "nitrogen": 30}, "nominal_atomic_percent": {"Al": 25.17, "B": 18.23, "N": 16.98, "O": 39.62}, "method": "One cell of this glass, which learned potentials quenched from the melt and DFT then relaxed. One cell's values scatter about the glass's. Springs kept the hot anions from pairing. So fast a quench leaves more disorder than a real glass has, and the composition may really crystallise or unmix. VASP then calculated the cells in r²SCAN+rVV10 at one k-point, without spin. A cell counts as relaxed if no force is over 0.15 eV/Å. A learned potential proposes how the ions follow a strain or a field, and directions in which it slides are pinned. That can leave one cell's modulus a fifth too high. The moduli are Voigt's averages, an upper bound. Neighbours are counted within 1.32 times the cation's usual distance to its three nearest anions, and their means are over the cations. The mean bond length averages each kind of bond's median. The formation energy is from the elements' crystals and molecules, whose runs had their own cutoff and k-meshes, with no correction. The electrons' responses are plain r²SCAN's. The spectrum is of independent electrons on a finer mesh, with the empty bands raised by HSE06's shift. Tauc's line is fitted where α is 30,000 to 200,000 per cm, and no gap is given where it ends well below the cells' lowest transitions. The index is at 633 nm, from ε∞ in a finite field, with that spectrum's dispersion.", "check_against_measurements": {"summary": "Against measurements on dense films and bulk glasses of oxides and oxynitrides, this method's mean error, and its root-mean-square error in a change, were: density 1% low and 5% (45 cases); Young's modulus 18% low and 21% (29 cases); index 1% high and 3% (34 cases); dielectric constant κ 3% low and 37% (76 cases); Tauc gap 13% low and 23% (31 cases, and 1 with no value). Over amorphous materials of all sorts, they were 1% high and 2% for 50 bond lengths, and 1% high and 13% for 53 coordination numbers. No formation energy or thermal conductivity was compared.", "properties": {"density": {"bar": "met", "least_change_taken_as_resolved": "12%"}, "Young's modulus": {"bar": "missed, with an error in a change of 21% (23% among films), against a bar of 11% and 64% for predicting no change", "least_change_taken_as_resolved": "26%"}, "refractive index": {"bar": "missed, with an error in a change of 4.1% among films, against a bar of 3.5% and 19% for predicting no change", "least_change_taken_as_resolved": "7%"}, "dielectric constant κ": {"bar": "missed, with an error in a change of 37% (45% among films), against a bar of 15% and 90% for predicting no change", "least_change_taken_as_resolved": "57%"}, "Tauc gap": {"bar": "missed, with an error in a change of 23%, against a bar of 9% and 39% for predicting no change", "least_change_taken_as_resolved": "26%"}, "mean bond length": {"bar": "missed, with an error in a change of 2.7% among films, against a bar of 2% and 22% for predicting no change", "least_change_taken_as_resolved": "4%"}, "mean coordination number": {"bar": "missed, with an error in a change of 13% (15% among films), against a bar of 10% and 69% for predicting no change", "least_change_taken_as_resolved": "17%"}}}, "atoms_in_the_cell": {"Al": 25, "B": 18, "N": 17, "O": 39}, "density_g_per_cm3": 2.824, "youngs_modulus_gpa": 160.969, "mean_coordination": 3.977, "mean_bond_length_angstrom": 1.715, "formation_energy_ev_per_atom": -2.336, "static_dielectric_constant": 7.237, "refractive_index": 1.756, "tauc_gap_ev": 5.472, "bulk_modulus_gpa": 113.887, "shear_modulus_gpa": 63.653, "electronic_dielectric_constant": 3.023, "hse06_gap_between_levels_at_gamma_ev": 4.373, "failures": [], "structure_from_the_learned_potential": {"cubic_cell_side_angstrom": 10.069, "positions_angstrom": {"Al": [[3.191, 8.085, 2.633], [4.937, 6.054, 0.946], [1.559, 6.309, 4.022], [3.061, 6.6, 8.46], [5.825, 8.449, 9.243], [4.622, 2.657, 8.656], [3.547, 4.449, 6.082], [1.689, 1.326, 8.423], [0.62, 3.247, 0.301], [8.954, 6.067, 6.243], [6.633, 3.711, 6.166], [1.854, 5.803, 0.948], [5.65, 6.542, 6.718], [8.035, 1.466, 5.303], [7.348, 6.004, 8.73], [6.851, 1.356, 7.662], [3.439, 9.308, 5.063], [5.698, 8.064, 3.484], [8.834, 1.867, 2.029], [7.586, 8.931, 7.011], [4.597, 5.821, 4.171], [1.692, 0.208, 1.201], [4.179, 1.131, 3.336], [9.027, 0.521, 9.64], [8.688, 4.706, 3.577]], "B": [[6.557, 2.835, 3.3], [9.748, 8.088, 5.364], [7.818, 3.033, 9.775], [0.24, 5.523, 8.674], [0.992, 8.844, 8.654], [4.265, 0.124, 7.693], [7.186, 9.259, 1.468], [0.912, 3.926, 2.604], [3.116, 2.134, 0.963], [2.944, 8.377, 9.93], [9.477, 9.117, 1.863], [2.234, 1.775, 5.704], [5.094, 3.193, 1.496], [7.28, 4.512, 1.49], [0.703, 9.883, 6.355], [2.043, 4.037, 8.109], [10.017, 0.093, 3.823], [8.11, 7.228, 2.121]], "N": [[6.652, 7.633, 7.803], [4.226, 2.815, 0.44], [9.025, 2.327, 0.045], [9.139, 5.876, 8.049], [8.452, 10.034, 1.326], [4.618, 6.761, 2.591], [4.568, 9.456, 3.61], [0.497, 9.776, 2.551], [0.72, 10.047, 9.443], [7.696, 3.414, 2.532], [1.817, 7.798, 9.142], [0.121, 9.443, 5.083], [2.975, 9.036, 1.068], [0.414, 4.806, 3.552], [1.342, 1.036, 6.604], [5.313, 2.503, 2.727], [7.201, 8.227, 2.525]], "O": [[8.503, 7.841, 5.911], [5.632, 7.077, 5.009], [9.345, 7.719, 1.7], [3.788, 9.36, 6.758], [8.062, 4.964, 5.205], [5.173, 4.491, 5.257], [5.508, 2.523, 7.112], [2.957, 5.434, 4.682], [8.013, 2.5, 6.736], [1.946, 1.866, 0.228], [6.547, 5.087, 7.393], [0.276, 6.85, 5.237], [3.51, 1.148, 8.309], [8.096, 0.066, 8.262], [1.914, 4.165, 1.646], [6.272, 6.668, 10.056], [5.543, 0.052, 8.2], [5.784, 4.468, 1.38], [3.952, 6.135, 7.035], [0.447, 5.148, 10.02], [6.211, 9.401, 0.59], [2.504, 8.009, 4.349], [9.096, 1.175, 3.858], [0.558, 8.861, 7.312], [0.294, 2.754, 2.13], [1.552, 5.343, 7.959], [7.753, 4.417, 0.12], [6.825, 2.53, 4.599], [2.984, 1.021, 4.776], [7.106, 0.174, 5.973], [1.153, 3.105, 8.514], [2.461, 3.087, 5.788], [1.86, 6.829, 2.32], [3.386, 3.857, 7.951], [4.107, 8.008, 9.195], [2.925, 1.454, 2.137], [7.896, 5.796, 2.249], [6.722, 2.432, 9.244], [3.394, 5.767, 0.029]]}}, "structure_relaxed_by_dft": {"cubic_cell_side_angstrom": 10.06, "positions_angstrom": {"Al": [[3.178, 8.082, 2.623], [4.942, 6.062, 0.947], [1.564, 6.299, 4.015], [3.06, 6.598, 8.441], [5.821, 8.437, 9.232], [4.628, 2.643, 8.648], [3.549, 4.442, 6.079], [1.682, 1.324, 8.426], [0.619, 3.242, 0.297], [8.95, 6.053, 6.243], [6.63, 3.702, 6.166], [1.879, 5.768, 0.958], [5.66, 6.527, 6.711], [8.052, 1.477, 5.304], [7.349, 5.984, 8.741], [6.836, 1.343, 7.646], [3.414, 9.303, 5.059], [5.685, 8.057, 3.49], [8.821, 1.875, 2.034], [7.585, 8.918, 7.001], [4.594, 5.808, 4.164], [1.704, 0.21, 1.216], [4.166, 1.145, 3.357], [9.016, 0.531, 9.628], [8.685, 4.707, 3.573]], "B": [[6.55, 2.838, 3.297], [9.752, 8.074, 5.356], [7.808, 3.039, 9.746], [0.253, 5.52, 8.67], [0.977, 8.828, 8.658], [4.253, 0.116, 7.683], [7.165, 9.268, 1.473], [0.933, 3.909, 2.608], [3.108, 2.137, 0.973], [2.95, 8.376, 9.915], [9.464, 9.119, 1.833], [2.198, 1.785, 5.719], [5.085, 3.191, 1.493], [7.269, 4.519, 1.487], [0.674, 9.876, 6.359], [2.058, 4.03, 8.085], [10.023, 0.1, 3.821], [8.092, 7.23, 2.097]], "N": [[6.661, 7.616, 7.8], [4.232, 2.79, 0.438], [9.015, 2.338, 0.028], [9.14, 5.872, 8.055], [8.431, 10.053, 1.334], [4.609, 6.761, 2.593], [4.563, 9.458, 3.62], [0.494, 9.742, 2.549], [0.712, 10.029, 9.45], [7.683, 3.416, 2.513], [1.819, 7.794, 9.131], [0.114, 9.437, 5.08], [2.993, 9.038, 1.06], [0.421, 4.794, 3.54], [1.304, 1.045, 6.61], [5.3, 2.512, 2.735], [7.185, 8.221, 2.517]], "O": [[8.502, 7.827, 5.906], [5.637, 7.058, 5.003], [9.312, 7.726, 1.621], [3.774, 9.34, 6.75], [8.057, 4.948, 5.204], [5.176, 4.48, 5.254], [5.495, 2.499, 7.086], [2.956, 5.417, 4.673], [8.01, 2.502, 6.743], [1.935, 1.856, 0.237], [6.543, 5.068, 7.401], [0.284, 6.83, 5.223], [3.495, 1.144, 8.301], [8.079, 0.058, 8.267], [1.957, 4.138, 1.662], [6.285, 6.677, 0.002], [5.538, 0.05, 8.184], [5.767, 4.473, 1.376], [3.962, 6.123, 7.027], [0.473, 5.133, 10.019], [6.191, 9.398, 0.587], [2.494, 7.996, 4.341], [9.1, 1.188, 3.855], [0.529, 8.85, 7.316], [0.295, 2.749, 2.111], [1.566, 5.344, 7.946], [7.734, 4.429, 0.102], [6.836, 2.531, 4.593], [2.957, 1.031, 4.787], [7.121, 0.182, 5.971], [1.167, 3.102, 8.504], [2.421, 3.103, 5.812], [1.848, 6.821, 2.307], [3.405, 3.852, 7.941], [4.109, 7.999, 9.177], [2.915, 1.455, 2.154], [7.887, 5.793, 2.247], [6.703, 2.435, 9.223], [3.404, 5.767, 0.026]]}}, "run_times": ["melt and quench on the learned potential PET-MAD-S 1.6 (with VASP's single points, to correct its pressure), 6 runs (97 to 99 atoms): 6,428 to 7,538 s each on 4 vCPUs (AMD EPYC).", "r²SCAN+rVV10 relaxation in VASP, 6 runs (97 to 99 atoms): 246 to 533 s each on 16 vCPUs (AMD EPYC, Intel Xeon).", "r²SCAN response to a field in VASP, 4 runs (97 to 99 atoms): 298 to 829 s each on 16 vCPUs (AMD EPYC, Intel Xeon).", "r²SCAN+rVV10 force constants in VASP, 4 runs (97 to 99 atoms): 438 to 540 s each on 16 vCPUs (AMD EPYC, Intel Xeon).", "r²SCAN+rVV10 elastic constants in VASP, 6 runs (97 to 99 atoms): 464 to 1,943 s each on 16 vCPUs (AMD EPYC, Intel Xeon).", "HSE06 levels in VASP, 4 runs (97 to 99 atoms): 92 to 134 s each on 16 vCPUs (AMD EPYC).", "r²SCAN optical spectrum in VASP, 4 runs (97 to 99 atoms): 398 to 593 s each on 16 vCPUs (AMD EPYC)."]}